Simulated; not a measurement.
{"formula": "CaMgAg4Zn2", "space_group": "R-3m", "property": "relaxed structure and formation energy", "method": {"name": "r²SCAN", "program": "dft", "known_error": "On alloys and other crystals with few anions or none in our tests, it missed measured formation enthalpies by 0.05 eV per atom and volumes by 1.5% on average. Its competing phases and elements may have used any of our builds. Put on one zero, their energies agreed within 0.13 meV per atom in nine of ten, but about one magnetic run in fifty ended in another state."}, "notes": ["The hull is built from a list of measured and predicted phases of these elements, in the same method. Most of those were relaxed by a learned potential and then loosely by DFT, which in a few left the potential's cell as it was.", "In our tests the cohesive energies of 22 transition metals missed by 0.4 eV per atom on average, and a compound carries its elements' errors in proportion.", "The states at the Fermi level are averaged over about 0.1 eV.", "A label such as Ag1 counts that element's sites, in the structure's order.", "Our list of phases has no other structure of this formula, so none was compared."], "values": {"formation_energy_eV_per_atom": -0.134, "energy_above_hull_meV_per_atom": 82, "cohesive_energy_eV_per_atom": 2.41, "band_gap_eV": 0.0, "states_at_fermi_level_per_eV_per_atom": 0.3, "unenhanced_sommerfeld_coefficient_mJ_per_K2_per_mol_of_atoms": 0.71, "density_g_per_cm3": 6.97, "volume_Å3_per_atom": 18.65, "magnetic_order": "none", "dimensions_of_bonding": 3, "is_polar": false, "nearest_neighbours_Å": {"Mg–Ag": 2.63, "Ag–Zn": 2.72, "Ca–Ag": 3.04}, "neighbours": {"Ca": "8 Ag (6 at 3.04 and 2 at 3.15 Å) and 6 Zn at 3.44 Å", "Mg": "8 Ag (2 at 2.63 and 6 at 2.81 Å) [cube]", "Ag1": "4 Zn (3 at 2.79 and 1 at 2.93 Å), 3 Mg at 2.81 Å, 6 Ag (3 at 3.09 and 3 at 3.31 Å) and 1 Ca at 3.15 Å", "Ag2": "1 Mg at 2.63 Å, 3 Zn at 2.72 Å, 3 Ca at 3.04 Å and 3 Ag at 3.09 Å", "Zn": "7 Ag (3 at 2.72, 3 at 2.79 and 1 at 2.93 Å), 3 Mg at 3.26 Å and 3 Ca at 3.44 Å"}, "lowest_mixture_of_other_formulas": [{"formula": "CaAg2Zn3", "space_group": "P6/mmm", "share_of_atoms": 0.5, "formation_energy_eV_per_atom": -0.238, "structure_is_from": "Alexandria"}, {"formula": "Ca2Ag7", "space_group": "Cmcm", "share_of_atoms": 0.188, "formation_energy_eV_per_atom": -0.218, "structure_is_from": "the Materials Project"}, {"formula": "MgAg", "space_group": "Pm-3m", "share_of_atoms": 0.175, "formation_energy_eV_per_atom": -0.211, "structure_is_from": "the Materials Project"}, {"formula": "Mg3Ag8", "space_group": "C2/m", "share_of_atoms": 0.138, "formation_energy_eV_per_atom": -0.133, "structure_is_from": "Alexandria"}], "energy_above_that_mixture_meV_per_atom": 82}, "structure": {"cell": {"a": 4.556, "c": 24.91}, "sites": [["Ca", "3a", 0, 0, 0], ["Mg", "3b", 0, 0, 0.5], ["Ag", "6c", 0, 0, 0.1264], ["Ag", "6c", 0, 0, 0.3945], ["Zn", "6c", 0, 0, 0.2441]], "relaxed_in": "r²SCAN", "before_relaxation": {"source": "a calculated one from the Alexandria database", "space_group": "R-3m", "cell": {"a": 4.742, "c": 23.102}, "sites": [["Ca", "3a", 0, 0, 0], ["Mg", "3b", 0, 0, 0.5], ["Ag", "6c", 0, 0, 0.1321], ["Ag", "6c", 0, 0, 0.3824], ["Zn", "6c", 0, 0, 0.2527]]}}, "notes_on_the_results": {"notes": ["DFT reaches this structure both by itself and after a learned potential has taken the relaxation's first steps. No distortion of lower symmetry was looked for, except any that an order of spins or orbitals brings, so the crystal may be unstable against one.", "The formation energy is relative to fcc Ca, hcp Mg, fcc Ag and hcp Zn.", "No lower state came from starting with parallel spins."]}, "run_times": {"relaxation_and_ground_state": ["The learned potential PET-MAD, first guess at the structure, which DFT may not use (8 atoms): 9 s on 4 vCPUs (AMD EPYC).", "r²SCAN single point, 6 runs (8 atoms): from 6 s (64 k-points, spin-polarised) to 17 s (722 k-points) on 4 vCPUs (AMD EPYC), summing to 61 s.", "r²SCAN relaxation, 4 runs (8 atoms): from 6 s (108 k-points, 4 steps) to 29 s (256 k-points, 10 steps) on 4 vCPUs (AMD EPYC), summing to 59 s.", "r²SCAN relaxation (8 atoms, 722 k-points, 5 steps): 12 s on 16 vCPUs (AMD EPYC).", "r²SCAN single point with band energies (8 atoms, 338 k-points, bands at 180 k-points): 9 s on 16 vCPUs (AMD EPYC).", "Together these used 14 vCPU-minutes."]}}